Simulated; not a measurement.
{"formula": "Ca2NiPdSn4", "space_group": "Amm2", "property": "Mössbauer parameters", "of": {"nucleus": "119Sn"}, "method": {"name": "r²SCAN", "program": "dft", "known_error": "In our tests its isomer shifts missed 27 measured ones by 0.12 mm/s on average, and its splittings were typically a quarter off, and too large for tin(II)."}, "notes": ["The parameters are for atoms at rest. Velocities are for the γ ray of 23.87 keV. The splitting has the sign of eQVzz, for the excited level's tabulated quadrupole moment Q of −132 mb (Stone, IAEA, INDC(NDS)-0833, 2021). A site's number counts its element's sites in the structure's order.", "The isomer shift is against CaSnO₃ or SnO₂, from the density at the nucleus by a straight line that is fitted to the measured shifts of 27 sites. How well it ranks similar crystals hasn't been tested.", "Spin–orbit coupling is left out, which can move the gradients at and beside Sn. In our tests it moved some heavy elements' by next to nothing, and Bi's in Bi₂Se₃ by over half."], "structure": {"cell": {"a": 7.406, "b": 4.318, "c": 11.248}, "sites": [["Ca", "2a", 0, 0, 0], ["Ca", "2b", 0.5, 0, 0.1271], ["Ni", "2a", 0, 0, 0.2693], ["Pd", "2b", 0.5, 0, 0.8551], ["Sn", "4c", 0.1976, 0, 0.7075], ["Sn", "4c", 0.2882, 0, 0.4143]], "relaxed_in": "r²SCAN", "starting_structure": "a calculated one from the Open Quantum Materials Database"}, "values": {"sites": {"Sn1": {"isomer_shift_mm_per_s": 2.04, "quadrupole_splitting_mm_per_s": -1.15, "Vzz_1e21_V_per_m2": 13.3, "asymmetry": 0.52, "Vzz_axis": "at 78° to its shortest bond (to Ni)"}, "Sn2": {"isomer_shift_mm_per_s": 2.08, "quadrupole_splitting_mm_per_s": -1.09, "Vzz_1e21_V_per_m2": 12.9, "asymmetry": 0.34, "Vzz_axis": "along c"}}, "mean_isomer_shift_mm_per_s": 2.06}, "ground_state": {"method": "r²SCAN", "program": "dft", "energy_above_hull_meV_per_atom": 10, "magnetic_order": "none"}, "notes_on_the_results": {"notes": ["By Löwdin's projections, Sn1's valence shell holds 1.46 s and 2.88 p electrons, of which the p orbital along the axis of Vzz holds 0.86 electrons, and the two across it 1.01 each on average; Sn2's valence shell holds 1.46 s and 2.84 p electrons, of which the p orbital along the axis of Vzz holds 0.85 electrons, and the two across it 1.00 each on average. These counts move charge from anions to cations, so they compare only between sites with like neighbours, and to about 0.03 electron. In our tests an imbalance of under 0.2 electron followed the gradient poorly. In a few test crystals an s electron was worth about +3.6 mm/s of shift, and a p electron −0.4."]}, "run_times": {"this_property": ["r²SCAN single point with electric field gradients, 2 runs (8 atoms): 27 s (1,120 k-points) and 47 s (2,240 k-points) on 16 vCPUs (AMD EPYC).", "r²SCAN single point (8 atoms, 540 k-points): 78 s on 4 vCPUs (AMD EPYC).", "Together these used 25 vCPU-minutes."]}}